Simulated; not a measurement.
{"formula": "NaTiP2O7", "space_group": "P2_1/c", "property": "electric field gradients and quadrupole couplings", "method": {"name": "r²SCAN+U (U = 1.4 eV on Ti)", "program": "dft", "known_error": "In our tests on 74 crystals, none a known magnet or with a U, 83 quadrupole couplings lay typically 10% from the measured ones, but small ones can be far off, and in four salts with nearly degenerate d orbitals Fe's Mössbauer splittings were mostly 1.6 to 3 times too large."}, "notes": ["The gradients are for atoms at rest. Vzz is the tensor's principal value of largest size. A coupling is the size of eQVzz/h, for the isotope's tabulated quadrupole moment Q (Stone, IAEA, INDC(NDS)-0833, 2021). A site's number counts its element's sites in the structure's order.", "The gradients are those of the magnetic state, whose order, uneven filling of the orbitals or slight distortion can give a site a gradient or an asymmetry that the structure's symmetry forbids. Where it makes a site's atoms differ, the largest is given. An NQR line leaves out the hyperfine field of that order, which would split it.", "The remaining notes are on the crystal's structure and ground state.", "r²SCAN+U can choose the wrong magnetic order, or give one to a crystal that really has none.", "A U can give moments to a compound with one d electron that really has none, as it does the metal SrVO₃, and VO₂, whose ions really pair."], "caution": "The crystal's structure or ground state is in some doubt; see the notes after the results.", "structure": {"cell": {"a": 8.714, "b": 5.255, "c": 13.383, "beta": 116.99}, "sites": [["Na", "4e", 0.0528, 0.2266, 0.1904], ["Ti", "4e", 0.2373, 0.2344, 0.971], ["P", "4e", 0.1848, 0.7186, 0.1153], ["P", "4e", 0.3308, 0.7454, 0.3538], ["O", "4e", 0.0223, 0.7221, 0.6282], ["O", "4e", 0.1922, 0.0618, 0.5903], ["O", "4e", 0.2088, 0.606, 0.5349], ["O", "4e", 0.2217, 0.5391, 0.8631], ["O", "4e", 0.2449, 0.0119, 0.8446], ["O", "4e", 0.3399, 0.7186, 0.737], ["O", "4e", 0.4844, 0.2429, 0.5571]], "relaxed_in": "r²SCAN+U (U = 1.4 eV on Ti)", "starting_structure": "a calculated one from the Materials Project"}, "values": {"sites": {"Na": {"Vzz_1e21_V_per_m2": -0.39, "asymmetry": 0.77, "Vzz_axis": "at 27° to its shortest bond (to O)", "isotope": "23Na", "quadrupole_coupling_size_MHz": 0.974, "highest_NQR_line_MHz": 0.533}, "Ti": {"Vzz_1e21_V_per_m2": 6.06, "asymmetry": 0.04, "isotope": "49Ti", "quadrupole_coupling_size_MHz": 36.2, "highest_NQR_line_MHz": 7.75}, "P1": {"Vzz_1e21_V_per_m2": 4.74, "asymmetry": 0.41}, "P2": {"Vzz_1e21_V_per_m2": 4.77, "asymmetry": 0.13}, "O1": {"Vzz_1e21_V_per_m2": 8.89, "asymmetry": 0.15, "isotope": "17O", "quadrupole_coupling_size_MHz": 5.5, "highest_NQR_line_MHz": 1.64}, "O2": {"Vzz_1e21_V_per_m2": 9.0, "asymmetry": 0.19, "isotope": "17O", "quadrupole_coupling_size_MHz": 5.57, "highest_NQR_line_MHz": 1.66}, "O3": {"Vzz_1e21_V_per_m2": 9.35, "asymmetry": 0.15, "isotope": "17O", "quadrupole_coupling_size_MHz": 5.79, "highest_NQR_line_MHz": 1.73}, "O4": {"Vzz_1e21_V_per_m2": 9.32, "asymmetry": 0.26, "isotope": "17O", "quadrupole_coupling_size_MHz": 5.77, "highest_NQR_line_MHz": 1.71}, "O5": {"Vzz_1e21_V_per_m2": 8.86, "asymmetry": 0.32, "isotope": "17O", "quadrupole_coupling_size_MHz": 5.48, "highest_NQR_line_MHz": 1.61}, "O6": {"Vzz_1e21_V_per_m2": 12.9, "asymmetry": 0.51, "isotope": "17O", "quadrupole_coupling_size_MHz": 7.96, "highest_NQR_line_MHz": 2.28}, "O7": {"Vzz_1e21_V_per_m2": 9.5, "asymmetry": 0.06, "isotope": "17O", "quadrupole_coupling_size_MHz": 5.88, "highest_NQR_line_MHz": 1.76}}}, "ground_state": {"method": "r²SCAN+U", "program": "dft", "energy_above_hull_meV_per_atom": 0, "magnetic_order": "ferromagnetic", "kind_of_order_is_decided_in_this_method": false}, "notes_on_the_results": {"notes": ["The remaining notes are on the crystal's structure and ground state.", "The magnetic order is undecided, since the lowest states are too close to rank with confidence.", "The electrons with a U may settle in several states, and this is the lowest that a search found in this cell."]}, "run_times": {"this_property": ["r²SCAN+U single point with electric field gradients (44 atoms, 80 k-points, spin-polarised): 67 s on 16 vCPUs (Intel Xeon)."]}}